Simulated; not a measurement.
{"formula": "C12H12Ag2CoN8", "space_group": "P-42_1c", "property": "orbital make-up of the electronic states", "method": {"name": "r²SCAN+rVV10, with Löwdin's projections of the states", "program": "our DFT code", "known_error": "In our tests on 61 crystals, our DFT code and VASP agreed within 0.05 eV on a centre and 1 point on a share nine times in ten, but another choice of orbitals often changes a share by 10 to 60% of itself, and typically moves a centre by 0.1 eV, or by 0.3 for an early metal's d and 0.7 for a metal's p."}, "notes": ["Our DFT code projects the states on free atoms' orbitals, made orthogonal by Löwdin's method, and our own script averages over energy, so counts and shares are approximate.", "A shell's centre is the mean energy of the middle 80% of its filled states, over all its element's atoms, and its marks are the means around their 10% and 90% points. Its count includes its share of the bonds, so a formally empty shell has one too.", "Energies are from the valence-band top, and states are counted down to −12 eV. A shell may have gaps between its marks, so its centre is a mean and needn't be a level. Weight in a distant band can pull a mark far out, and the centre too.", "The shares of the highest filled and the lowest empty state are means over any states that are degenerate with them. Those within 0.3 eV can differ, since a flatter band nearby can outweigh that state.", "The rest of the states lies in shells that aren't named, such as most elements' outer s, or in no orbital, as between the atoms. Most metals' empty p shells aren't projected on, so their neighbours' counts and shares take in part of that weight.", "The remaining notes are on the crystal's structure and ground state.", "Without a U, the gap in r²SCAN+rVV10 of a compound with moments on an open d shell can be several times too narrow.", "r²SCAN+rVV10 can choose the wrong magnetic order, or give one to a crystal that really has none."], "caution": "Some of these results are doubtful; see the notes after them.", "values": {"filled_shells": {"Ag 4d": {"electrons_per_atom": 9.7, "centre_eV": -3.12, "lower_mark_eV": -4.7, "upper_mark_eV": -1.8}, "Co 3d": {"electrons_per_atom": 7.3, "centre_eV": -1.83, "lower_mark_eV": -4.9, "upper_mark_eV": -0.1}, "C 2p": {"electrons_per_atom": 2.7, "centre_eV": -5.36, "lower_mark_eV": -10.1, "upper_mark_eV": -0.9}, "N 2p": {"electrons_per_atom": 3.7, "centre_eV": -5.06, "lower_mark_eV": -9.8, "upper_mark_eV": -1.7}, "H 1s": {"electrons_per_atom": 0.7, "centre_eV": -7.12, "lower_mark_eV": -10.2, "upper_mark_eV": -5.0}}, "shares_within_0.3_eV_of_the_valence_band_top_percent": {"Co 3d": 69, "Ag 4d": 10, "N 2p": 9, "C 2p": 7, "the rest": 4}, "shares_within_0.3_eV_of_the_conduction_band_bottom_percent": {"Co 3d": 76, "N 2p": 8, "C 2p": 7, "the rest": 9}, "shares_of_the_highest_filled_state_percent": {"Co 3d": 78, "C 2p": 12, "N 2p": 9, "the rest": 1}, "shares_of_the_lowest_empty_state_percent": {"Co 3d": 75, "N 2p": 8, "C 2p": 7, "the rest": 9}, "other_spins_edge_below_the_valence_band_top_eV": 0.09, "other_spins_edge_above_the_conduction_band_bottom_eV": 1.26, "top_and_bottom_have_opposite_spins": false}, "structure": {"cell": {"a": 11.271, "c": 5.965}, "sites": [["Ag", "4d", 0, 0.5, 0.1468], ["Co", "2a", 0, 0, 0], ["C", "8e", 0.0159, 0.2444, 0.8136], ["C", "8e", 0.1267, 0.8536, 0.6567], ["C", "8e", 0.1225, 0.7427, 0.5628], ["N", "8e", -0.0388, 0.1389, 0.8157], ["N", "8e", 0.0315, 0.6809, 0.6631], ["H", "8e", 0.0722, 0.1841, 0.3792], ["H", "8e", 0.0908, 0.2661, 0.919], ["H", "8e", 0.1766, 0.7042, 0.4327]], "relaxed_in": "r²SCAN+rVV10", "starting_structure": "a measured one from the Crystallography Open Database"}, "ground_state": {"method": "r²SCAN+rVV10", "program": "our DFT code", "energy_above_hull_meV_per_atom": 195, "magnetic_order": "ferromagnetic", "kind_of_order_is_decided_in_this_method": false}, "notes_on_the_results": {"notes": ["What a shell has below the lowest energy that is counted, as in the 2s bands of N, O and F, is left out, so its count can be short. That limit may run through a band here, so the marks and centres of C 2p and H 1s may depend on it.", "The remaining notes are on the crystal's structure and ground state.", "The crystal's relaxation moved far from the starting structure.", "The magnetic order is undecided, since the lowest states are too close to rank with confidence."]}, "run_times": {"this_property": ["Our DFT code, r²SCAN+rVV10 single point with density of states (70 atoms, 45 k-points, 250-point k-mesh for the density of states, spin-polarised): 5.7 min on 16 vCPUs (AMD EPYC)."]}}